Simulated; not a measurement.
{"formula": "Rb3La2PuS6", "space_group": "C2/m", "property": "magnetic ordering temperature, exchange couplings and magnons", "method": {"name": "r²SCAN+rVV10 fit to collinear orders' energies, with a classical Monte Carlo", "program": "The DFT code and UppASD 6.0.2", "known_error": "Our tests had too few crystals with such spins to give its error."}, "notes": ["These values belong to the calculated collinear order, which may well not be the real one, and another order would have others.", "The couplings are from the energies of collinear orders, with the relaxed crystal held. 10 runs were made, in cells of up to 24 atoms. The k-meshes have 12 to 18 points.", "The Curie–Weiss temperature is much rougher than an ordering temperature, and can have the wrong sign where couplings compete.", "With the same couplings, quantum spins S would have mean-field and Curie–Weiss temperatures (S + 1)/S times as large as these classical ones.", "The remaining notes are on the crystal's structure and ground state.", "A partly filled 5f shell has several states in r²SCAN, and a calculation can end in one that is up to 0.1 eV per atom above the lowest, with another gap and another ranking of the magnetic orders.", "r²SCAN puts the filled 5f levels of plutonium too high and the empty ones too low, so the real gap may be much wider than r²SCAN's.", "With spin–orbit coupling a gap in r²SCAN+rVV10 is usually too narrow, so it needn't be nearer the real one than the gap without.", "r²SCAN+rVV10 can choose the wrong magnetic order, or give one to a crystal that really has none."], "caution": "Some of these results are doubtful; see the notes after them.", "values": {"curie_temperature_K": null}, "structure": {"cell": {"a": 7.35, "b": 12.78, "c": 7.981, "beta": 107.96}, "sites": [["Rb", "2a", 0, 0, 0], ["Rb", "4g", 0, 0.3326, 0], ["La", "4h", 0, 0.1666, 0.5], ["Pu", "2d", 0, 0.5, 0.5], ["S", "4i", 0.2406, 0, 0.6993], ["S", "8j", 0.2289, 0.3367, 0.699]], "relaxed_in": "r²SCAN+rVV10", "starting_structure": "a calculated one from the Alexandria database"}, "ground_state": {"method": "r²SCAN+rVV10", "program": "dft", "energy_above_hull_meV_per_atom": 2, "magnetic_order": "ferromagnetic", "kind_of_order_is_decided_in_this_method": false}, "notes_on_the_results": {"notes": ["Because of the f moments of Pu, none of the figures below is given as a value.", "They are fitted to E = −Σ J e·e over pairs of unit vectors, so a positive J favours parallel spins. There are 4 couplings, out to 9.0 Å, which take in those of longer bonds. Of the couplings, 1 is too small to tell from none, and taken as none. The fit misses the energies by 0.01 meV per spin, where those energies span 0.70 meV per spin. The spins are Pu 5.0 μB, by the orders' net moments. Spin–orbit coupling is left out, and the functional describes the f moments of Pu badly, so what follows may be far from the truth. One of the orders lies 0.08 meV per spin below the calculated order.", "The chief couplings in meV, each with the first atom's number of such neighbours: Pu–Pu −0.19 (2 at 7.35 Å), +0.14 (4 at 7.37 Å), +0.02 (2 at 7.98 Å).", "All of one atom's couplings add up to: Pu +0.22 meV.", "Cooled in UppASD, the model ends in a spiral with a period of about 19 Å, 0.15 meV per spin below this order. That gain is 56.7% of the cooled state's energy. In that state the Pu–Pu pairs at 7.35 Å that are parallel in this order have a mean cosine of −0.71, and the Pu–Pu pairs at 7.37 Å that are parallel in this order have a mean cosine of +0.38.", "In a classical Monte Carlo (UppASD) the cooled state orders at 0.85 K, against 2.0 K in mean field. That state isn't the collinear order that was calculated. The Curie–Weiss temperature is +0.87 K for these classical spins.", "The remaining notes are on the crystal's structure and ground state.", "The ground state's moments on plutonium are the spins alone, without the orbital moments that spin–orbit coupling brings. The real moments on plutonium, and their order, may be quite different, or they may vanish.", "The magnetic order is undecided, since the lowest states are too close to rank with confidence. The spins lie 7.4 Å or more apart and hardly couple, so they would be paramagnetic at all but the lowest temperatures."]}, "run_times": {"this_property": ["r²SCAN+rVV10 single point, 10 runs (24 atoms, spin-polarised): from 32 s (12 k-points) to 7.1 min (18 k-points) on 16 vCPUs, summing to 21 min.", "UppASD, classical Heisenberg Monte Carlo temperature scan with the model's ground state (1 spin and 4 couplings per cell, supercells of some thousands of spins): 43 s on 16 vCPUs (AMD EPYC).", "Together these used 5.8 vCPU-hours."]}}